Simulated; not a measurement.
{"formula": "Cu4Zr7S16", "space_group": "R3m", "property": "point defect", "of": {"defect": "Cl on S's site", "site": ["S", "9b", 0.1694, 0.8306, 0.0176]}, "method": {"name": "r²SCAN supercell at one k-point, searched from several starting structures in PBEsol, corrected for its size, and set against HSE06's band edges", "program": "VASP 6.6.1, with our DFT code for the band edges and the permittivity, and pydefect 0.10.1 for the correction"}, "notes": ["Only the nearest neighbours are listed, so longer bonds may be left out.", "The remaining notes are on the crystal's structure and ground state.", "r²SCAN puts Cu's and Ag's filled d levels too high, so such a compound's gap is typically 0.6 to 1.1 eV too narrow, and can close."], "caution": "Some of these results are doubtful; see the notes after them.", "values": {"host_band_gap_eV": 1.09, "stable_charges": [1, 0], "transition_levels": [{"charges": "+1/0", "above_valence_band_eV": 1.08, "below_conduction_band_eV": 0.01, "kind": "shallow donor"}], "formation_energy_with_fermi_level_at_valence_band_top_eV": {"+1": -0.85, "0": 0.24}, "formation_energy_with_fermi_level_in_mid_gap_eV": -0.3, "growth_for_these_energies": {"favours_the_defect": "most", "chemical_potentials_from_elements_at_0_K_eV": {"Cl": -1.69, "S": -0.83}, "in_equilibrium_with": ["elemental Cu", "solid ZrCl₄ from the Materials Project", "solid CuZr₂S₄ from the Materials Project"]}}, "structure": {"cell": {"a": 7.424, "c": 35.788}, "sites": [["Cu", "3a", 0, 0, 0], ["Cu", "3a", 0, 0, 0.119], ["Cu", "3a", 0, 0, 0.2866], ["Cu", "3a", 0, 0, 0.6202], ["Zr", "3a", 0, 0, 0.8099], ["Zr", "9b", 0.1616, 0.8384, 0.3891], ["Zr", "9b", 0.1676, 0.8324, 0.8931], ["S", "3a", 0, 0, 0.1845], ["S", "3a", 0, 0, 0.4304], ["S", "3a", 0, 0, 0.6838], ["S", "3a", 0, 0, 0.9341], ["S", "9b", 0.1612, 0.8388, 0.7658], ["S", "9b", 0.1678, 0.8322, 0.2642], ["S", "9b", 0.1694, 0.8306, 0.0176], ["S", "9b", 0.1743, 0.8257, 0.5178]], "relaxed_in": "r²SCAN", "starting_structure": "a guess, made by putting other elements into another crystal's structure, and relaxing or resizing it with learned potentials"}, "ground_state": {"method": "r²SCAN", "program": "our DFT code", "energy_above_hull_meV_per_atom": 0, "magnetic_order": "none"}, "notes_on_the_results": {"notes": ["Charges from +1 to −1 were calculated, in a supercell of 81 atoms whose images lie 12.7 Å apart. There, at one mean-value k-point, away from Γ, VASP relaxed twelve defect structures with PBEsol, and then, with r²SCAN, the best at each charge that the defect held. A relaxation stops, often at its first step in the second functional, once it is predicted to gain under 4 meV more in the first or 8 meV in the second, and that gain is counted. One that runs out of steps may have up to 50 meV left. The size correction (after Kumagai and Oba) uses a static permittivity of 18 to 30 by axis, from our DFT code's perturbation theory with r²SCAN. That functional gives this crystal a direct gap of only 0.46 eV, so the permittivity is a rough one, from a coarse k-mesh that avoids the points of high symmetry. Of three sites it is on the one that is lowest at a charge of +1, by 0.08 and 0.27 eV in PBEsol. Its other charges were started only there, and on another site its levels may differ. Of the eight sites that S has, only three were calculated.", "Aligned by the mean electrostatic potential, HSE06's valence-band top lies 0.50 eV below r²SCAN's, and its conduction-band bottom 0.13 eV above r²SCAN's, whose gap is 0.46 eV with the supercell's settings. Unless it is said below, a deep level stays put while those edges move, so its depth changes by that edge's shift.", "The level (+1/0) is shallow: no deeper state of its electron was found by a search that began in PBEsol, and a hydrogen-like model with a calculated band mass of 0.37 free-electron masses binds it by under 0.01 eV.", "At a charge of +1, it has 1 Cu at 2.49 Å and 2 Zr at 2.66 Å, where S had 1 Cu at 2.27 Å and 2 Zr at 2.50 Å.", "At a charge of −1 the extra electrons spread widely from each of the search's usual starting structures that settled in PBEsol, whose conduction band lies too low. So four distorted starting structures were relaxed again at a k-point where that band lies 0.13 eV higher. None gave a settled structure with those electrons localised in the gap. A DX centre isn't ruled out.", "Cl₂ is taken as no richer than at 1000 K and 1 bar, and all else is at 0 K. With the Fermi level less than 0.85 eV above the valence-band top its energy is below zero, so it would form until it had pushed the Fermi level back."], "on_the_method": {"known_error": "Twenty donors' levels were 0.15 eV from measured ones on average, but the seven deeper than 0.1 eV were 0.4 off and the worst 1.4; formation energies were 0.5 eV off for Schottky and Frenkel pairs, nearly all in halides, and a like calculation of neutral oxygen vacancies was 0.8 eV off."}}, "run_times": {"this_property": ["Our DFT code, r²SCAN single point (27 atoms, 25 k-points): 12 s on 4 vCPUs (AMD EPYC).", "Our DFT code, HSE06 single point (27 atoms, 32 k-points): 97 s on 32 vCPUs (Intel Xeon).", "Our DFT code, r²SCAN single point with band energies (27 atoms, 32 k-points, bands at 4 k-points): 12 s on 4 vCPUs (AMD EPYC).", "Our DFT code, r²SCAN DFPT permittivity and Born charges with their ground state (27 atoms, 25 k-points): 15 min on 16 vCPUs (AMD EPYC).", "Our DFT code, r²SCAN DFPT Γ-point phonons with their ground state (27 atoms, 25 k-points): 4.1 h on 16 vCPUs (Intel Xeon).", "pydefect, finite-size charge corrections, 11 runs: 2 to 3 s each on 4 vCPUs (AMD EPYC), summing to 24 s.", "Its runs, timed or not, include those on the perfect crystal, and any on an element, but not those behind its hull of competing phases."]}}